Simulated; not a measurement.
{"formula": "Rh3PdB2", "space_group": "C2/m", "property": "optical response and colour of a metal", "method": {"name": "r²SCAN", "program": "dft", "known_error": "In our tests on 21 metals, its reflectance near 633 nm missed the measured one by 4 percentage points in the median, but by 19 to 28 in copper, TiN and AuAl₂, and in an earlier test by 38 in VN."}, "notes": ["The spectrum is that of independent particles, without local fields or spin–orbit coupling. The free electrons' damping isn't calculated, but taken as 0.1 eV. The transitions between bands are smeared by 0.1 eV, and their lifetimes, which would smooth peaks and dips, are left out.", "A reflectance is a flat surface's at normal incidence, and the colour is that of its mirror reflection in daylight. They and ε are means over polarisations. The film is free-standing and has that mean ε, and the sunlight is AM1.5G. The sphere is far smaller than the wavelength, and a value for a range is a mean over photon energy.", "The lowest plasmon is taken as the first energy at which ε₁ rises through zero with an ε₂ under 2, or under 5 if that zero is sharp. The strongest peak of energy loss can lie far higher. Over 8 eV ε₁ often grazes zero, so the plasmon can be many eV wide, and another zero could have counted. Its energy hasn't been tested against measurement."], "values": {"unscreened_plasma_energy_of_free_electrons_eV": 3.88, "least_unscreened_plasma_energy_over_polarisations_eV": 3.54, "polarisation_of_plasmon_and_onset": "in the direction in which the crystal conducts best", "lowest_plasmon_eV": 19.81, "interband_onset_eV": null, "reflectance_percent": {"450 nm": 49, "550 nm": 57, "633 nm": 62, "650 nm": 63}, "permittivity_at_633_nm": {"ε1": -7.4, "ε2": 19}, "interband_ε2": {"0.5 eV": 97, "0.75 eV": 51, "1 eV": 44, "1.25 eV": 37, "1.5 eV": 29, "2 eV": 18, "3 eV": 11, "5 eV": 8.5}, "plasmonic_quality_−ε1/ε2_at_633_nm": 0.39, "colour_CIELAB": {"L*": 80, "a*": 2, "b*": 7, "C*": 7}, "sunlight_absorbed_by_an_opaque_piece_percent": 37, "daylight_through_a_10_nm_film_percent": 27, "width_of_hyperbolic_range_eV": 0.0, "absorption_of_a_small_sphere_in_water_um2_per_um3": {"400 to 700 nm": 19, "700 to 1350 nm": 4.1}, "mean_interband_ε2_from_800_to_2500_nm": 47}, "structure": {"cell": {"a": 12.146, "b": 3.269, "c": 8.219, "beta": 116.69}, "sites": [["Rh", "4i", 0.0705, 0, 0.1823], ["Rh", "4i", 0.179, 0, 0.5474], ["Rh", "4i", 0.2906, 0, 0.9115], ["Pd", "4i", 0.435, 0, 0.2992], ["B", "4i", 0.1182, 0, 0.9335], ["B", "4i", 0.3694, 0, 0.6358]], "relaxed_in": "r²SCAN", "starting_structure": "a calculated one from the Alexandria database"}, "ground_state": {"method": "r²SCAN", "program": "dft", "energy_above_hull_meV_per_atom": 38, "magnetic_order": "none"}, "notes_on_the_results": {"notes": ["The free electrons' plasma energy is 3.88 eV (4.2 at 8° from a, 3.9 along b and 3.5 nearly perpendicular to the ab plane). The plasmon is given for light polarised in the direction in which the crystal conducts best. That polarisation's ε₁ first rises through zero at 3.43 eV, but with an ε₂ of 9.0 that is too damped to count as a plasmon. The lowest zero that is sharp, or has little loss, is the plasmon at 19.81 eV.", "For light polarised in the direction in which the crystal conducts best, the ε₂ of the transitions between bands is already over 1 at 0.3 eV, the lowest energy that is looked at, so no onset is given. A clear window, in which it stays under 1 just above the plasmon, is looked for only where the plasmon lies under 5 eV.", "At 633 nm, depending on the polarisation, the reflectance runs from 60 to 63%, a contrast of 3 points.", "The absorption of a small sphere of it in water has no strong, clear peak between 0.5 and 5 eV, but rises to 54 μm² per μm³ by 5 eV. The sphere's plasmon needs ε₁ near −3.5 and a small ε₂.", "From 5.71 eV to 7.57 eV, ε₁ is negative for one polarisation and positive for another, and that is the widest of several such stretches. But to count as hyperbolic it has to be larger in size than ε₂ in both, and no such range is 0.05 eV wide. Within that stretch it comes nearest at 7.28 eV, where ε is −1.8 + 6.1i along b and 0.70 + 6.4i at 11° from c."]}, "run_times": {"this_property": ["r²SCAN single point with independent-particle optics (12 atoms, 432 k-points, 216-point k-mesh for the optics, 164 bands, k·p interpolation between the k-points): 76 s on 16 vCPUs (Intel Xeon)."]}}